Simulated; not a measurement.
{"formula": "Ta3NbOs2", "space_group": "Cmmm", "property": "electric field gradients and quadrupole couplings", "method": {"name": "r²SCAN", "program": "dft", "known_error": "These runs use's own PAW data, which differ from the ground state's."}, "notes": ["The gradients are for atoms at rest. Vzz is the tensor's principal value of largest size. A coupling is the size of eQVzz/h, for the isotope's tabulated quadrupole moment Q (Stone, IAEA, INDC(NDS)-0833, 2021). A site's number counts its element's sites in the structure's order.", "Spin–orbit coupling is left out, which can move the gradients at and beside Ta and Os. In our tests it moved some heavy elements' by next to nothing, and Bi's in Bi₂Se₃ by over half.", "We haven't compared a gradient at Os with measurement, so the known error doesn't cover it."], "caution": "Some of these results are doubtful; see the notes after them.", "structure": {"cell": {"a": 4.53, "b": 13.694, "c": 3.182}, "sites": [["Ta", "2a", 0, 0, 0], ["Ta", "4i", 0, 0.3326, 0], ["Nb", "2c", 0.5, 0, 0.5], ["Os", "4j", 0, 0.1692, 0.5]], "relaxed_in": "r²SCAN", "starting_structure": "a calculated one from the Alexandria database"}, "values": {"sites": {"Ta1": {"Vzz_1e21_V_per_m2": 3.71, "asymmetry": 0.21, "isotope": "181Ta", "quadrupole_coupling_size_MHz": 284, "highest_NQR_line_MHz": 60.6}, "Ta2": {"Vzz_1e21_V_per_m2": -2.55, "asymmetry": 0.11, "isotope": "181Ta", "quadrupole_coupling_size_MHz": 196, "highest_NQR_line_MHz": 41.8}, "Nb": {"Vzz_1e21_V_per_m2": -9.43, "asymmetry": 0.08, "isotope": "93Nb", "quadrupole_coupling_size_MHz": 72.9, "highest_NQR_line_MHz": 12.2}, "Os": {"Vzz_1e21_V_per_m2": 16.5, "asymmetry": 0.06, "Vzz_axis": "along c", "isotope": "189Os", "quadrupole_coupling_size_MHz": 343, "highest_NQR_line_MHz": 172}}}, "ground_state": {"method": "r²SCAN", "program": "dft", "energy_above_hull_meV_per_atom": 31, "magnetic_order": "none"}, "notes_on_the_results": {"notes": ["By Löwdin's projections in the DFT code, Os's d orbitals hold 6.96 electrons, and dxy + dx²−y² − (dxz + dyz)/2 − dz² is +0.05, with z along the axis of Vzz. These counts move charge from anions to cations, so they compare only between sites with like neighbours, and to about 0.03 electron. A positive imbalance makes Vzz more positive, but uneven p orbitals, which aren't counted, often outweigh it.", "At Ta1, Ta2 and Nb, a coarser mesh of k-points may change the gradient by up to a quarter, or by 0.04 × 10²¹ V/m² where it is small.", "The remaining notes are on the crystal's structure and ground state.", "The crystal lies 31 meV per atom above another structure of this formula, one from our own calculations in space group P-3m1."]}, "run_times": {"this_property": ["r²SCAN single point with electric field gradients (6 atoms, 3,888 k-points): 80 s on 4 vCPUs (Intel Xeon).", "r²SCAN single point with electric field gradients on a coarser k-mesh as a check (6 atoms, 1,920 k-points): 44 s on 4 vCPUs (Intel Xeon).", "r²SCAN single point (6 atoms, 864 k-points): 26 s on 4 vCPUs (Intel Xeon).", "Together these used 10 vCPU-minutes."]}}